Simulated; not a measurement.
{"formula": "Mg(VO)2(PO4)2", "space_group": "C2/m", "property": "band gap and magnetic moments under pressure", "method": {"name": "r²SCAN+U (U = 1 eV on V), from cells of slightly less and more volume with the shape and atoms relaxed, at 0 K", "program": "dft", "known_error": "In our tests of r²SCAN on nine mostly stiff crystals without moments, the gap's dE/d ln V was on average 1.0 eV from the measured one and its dE/dP 7 meV per GPa, though a soft crystal's error per GPa can be many times that, and those tests say nothing of a magnet's slopes."}, "notes": ["The remaining notes are on the crystal's structure and ground state.", "r²SCAN+U can choose the wrong magnetic order, or give one to a crystal that really has none.", "A U can give moments to a compound with one d electron that really has none, as it does the metal SrVO₃, and VO₂, whose ions really pair."], "caution": "Some of these results are doubtful; see the notes after them.", "values": {"gap_slope_with_pressure_meV_per_GPa": -4.3, "gap_slope_with_log_volume_eV": 0.48, "least_direct_gap_slope_with_log_volume_eV": 0.74, "log_moment_slope_with_log_volume": 0.29, "hydrostatic_bulk_modulus_GPa": 112}, "structure": {"cell": {"a": 8.817, "b": 6.372, "c": 6.362, "beta": 101.23}, "sites": [["Mg", "2a", 0, 0, 0], ["V", "4i", 0.3273, 0, 0.7927], ["P", "4i", 0.2725, 0, 0.2645], ["O", "4i", 0.1446, 0, 0.7873], ["O", "4i", 0.3461, 0, 0.498], ["O", "4i", 0.4002, 0, 0.1266], ["O", "8j", 0.1585, 0.1854, 0.1968]], "relaxed_in": "r²SCAN+U (U = 1 eV on V)", "starting_structure": "a calculated one from the Materials Project"}, "ground_state": {"method": "r²SCAN+U", "program": "dft", "energy_above_hull_meV_per_atom": 28, "band_gap_eV": 2.12, "magnetic_order": "antiferromagnetic"}, "notes_on_the_results": {"notes": ["With 2% less and more volume (steps of 0.02 in ln V), and the shape and atoms relaxed, in the same magnetic order, the pressure changes by +2.40 and −2.09 GPa, which is a bulk modulus of 112 GPa. Each 1% of volume changes a by 0.52%, b by 0.26% and c by 0.20%, and the angles too.", "The r²SCAN+U gap changes by −9 meV when squeezed and by +10 meV when stretched, so dE/d ln V is 0.48 eV and dE/dP is −4.3 meV per GPa.", "The least direct gap changes by −14 meV when squeezed and by +15 meV when stretched, so its dE/d ln V is 0.74 eV and its dE/dP is −6.6 meV per GPa.", "The integral of the spin density's size, which is 0.18 μB per atom, changes by −0.59% when squeezed and by +0.56% when stretched, so d ln m/d ln V is 0.29.", "A slope of under 1 eV in the volume is within the method's error, so even its sign is unsure.", "The remaining notes are on the crystal's structure and ground state.", "The crystal lies 28 meV per atom above another structure of this formula, one built by analogy with a form of NiV₂P₂O₁₀, in space group P2_1/c."]}, "run_times": {"this_property": ["r²SCAN+U relaxation in a fixed cell, 9 runs (30 atoms, 120 k-points, spin-polarised): from 24 s (3 steps) to 61 s (6 steps) on 16 vCPUs (AMD EPYC), summing to 6.8 min.", "r²SCAN+U single point with band energies, 3 runs (30 atoms, 120 k-points, spin-polarised): from 28 s (bands at 42 k-points) to 44 s (bands at 53 k-points) on 16 vCPUs (AMD EPYC), summing to 1.7 min.", "Together these used 2.3 vCPU-hours."]}}